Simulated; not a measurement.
{"formula": "Sr2CuO2Br", "space_group": "R-3m", "property": "point defect", "of": {"defect": "Br vacancy"}, "method": {"name": "DD-RSH-CAM supercell at one k-point, with the atoms held where r²SCAN left them after a search in PBEsol, and corrected for its size", "program": "VASP 6.6.1, with our DFT code for the band gap and the permittivities, and pydefect 0.10.1 for the correction", "known_error": "Seven anion vacancies' levels were 0.2 eV from measured ones on average."}, "notes": ["Charges from +1 to −1 were calculated, in a supercell of 48 atoms whose images lie 10.7 Å apart. There, at one mean-value k-point, away from Γ, VASP relaxed six defect structures with PBEsol, and then, with r²SCAN, the best at each charge that the defect held. A relaxation stops, often at its first step in the second functional, once it is predicted to gain under 4 meV more in the first or 8 meV in the second, and that gain is counted. One that runs out of steps may have up to 50 meV left. The size correction (after Kumagai and Oba) uses a static permittivity of 7.4.", "The remaining notes are on the crystal's structure and ground state.", "r²SCAN puts Cu's and Ag's filled d levels too high, so such a compound's gap is typically 0.8 to 1.5 eV too narrow, and can close."], "caution": "Some of these results are doubtful; see the notes after them.", "values": {"host_band_gap_eV": 5.52, "stable_charges": [1, 0], "further_charges_may_be_stable": true, "transition_levels": [{"charges": "+1/0", "above_valence_band_eV": 3.71, "below_conduction_band_eV": 1.81}]}, "structure": {"cell": {"a": 4.043, "c": 28.322}, "sites": [["Sr", "6c", 0, 0, 0.2475], ["Cu", "3a", 0, 0, 0], ["O", "6c", 0, 0, 0.0633], ["Br", "3b", 0, 0, 0.5]], "relaxed_in": "r²SCAN", "starting_structure": "a measured one from the Crystallography Open Database"}, "ground_state": {"method": "r²SCAN", "program": "our DFT code", "energy_above_hull_meV_per_atom": 0, "magnetic_order": "none"}, "notes_on_the_results": {"notes": ["VASP then ran DD-RSH-CAM on three of the defect's structures and on the perfect cell, with the atoms held. Those are the states that were stable in r²SCAN or might become so, and the hybrid hasn't tested any other charge. The valence-band top is the perfect cell's highest level, moved by r²SCAN's step from its k-point to the true top, and the gap of 5.5 eV is DD-RSH-CAM's by our DFT code. DD-RSH-CAM's share of exact exchange falls from 100% at short range to 28% at long range, which is the inverse of the crystal's electronic permittivity, and is half way between at 0.4 Å. In our tests DD-RSH-CAM gives Cu₂O its measured gap, but makes those of CuCl, CuBr and CuI 0.5 to 0.8 eV too wide.", "A charge of −1 isn't counted, since its last carriers may belong to the host, and stay near the defect only in so small a cell. But it may be a real state of the defect.", "As the Fermi level rises through the gap, the defect's charge seems to go from +1 to 0, then −1. (+1/0) lies 3.71 eV above the valence-band top and 1.81 eV below the conduction-band bottom. (0/−1) isn't settled, and came out 4.91 eV above the valence-band top and 0.61 eV below the conduction-band bottom.", "Counting from the valence-band top, the study from r²SCAN's energies, in HSE06's gap of 4.2 eV, has (+1/0) at 2.73 eV. That puts (+1/0) 1.46 eV below HSE06's conduction-band bottom.", "At a charge of +1, its 6 nearest Sr (at first 3.27 Å away) move about 0.15 Å outwards, and its 6 nearest O (at first 3.74 Å away) move about 0.05 Å inwards. At a charge of 0, with one unpaired electron, its 6 nearest Sr (at first 3.27 Å away) move by under 0.05 Å on average, and its 6 nearest O (at first 3.74 Å away) move by under 0.05 Å on average. At a charge of −1, its 6 nearest Sr (at first 3.27 Å away) move about 0.1 Å inwards, and its 6 nearest O (at first 3.74 Å away) move by under 0.05 Å on average."]}, "run_times": {"this_property": ["Our DFT code, r²SCAN DFPT permittivity and Born charges with their ground state (6 atoms, 121 k-points, further k-points of its own for the field's response): 17 s on 4 vCPUs (AMD EPYC).", "Our DFT code, RPA@r²SCAN dielectric matrix at one q-point with its ground state (6 atoms, 4 k-points, 1,200 empty bands, 150 eV screening cutoff): 11 s on 16 vCPUs (Intel Xeon).", "Our DFT code, DD-RSH-CAM single point (6 atoms, 100 k-points): 28 s on 16 vCPUs (Intel Xeon).", "Our DFT code, DD-RSH-CAM's screened stand-in single point with band energies (6 atoms, 100 k-points, bands at 1 k-point): 69 s on 16 vCPUs (Intel Xeon).", "Our DFT code, r²SCAN single point (6 atoms, 100 k-points): 4 s on 4 vCPUs (AMD EPYC).", "Our DFT code, HSE06 single point with band energies (6 atoms, 100 k-points, bands at 1 k-point): 21 s on 16 vCPUs (AMD EPYC).", "Our DFT code, r²SCAN single point with band energies (6 atoms, 144 k-points, bands at 4 k-points): 4 s on 4 vCPUs (AMD EPYC).", "Our DFT code, r²SCAN DFPT Γ-point phonons, permittivity and Born charges with their ground state (6 atoms, 121 k-points, further k-points of its own for the field's response): 15 s on 16 vCPUs (AMD EPYC).", "pydefect, finite-size charge corrections, 7 runs: 2 to 3 s each on 4 vCPUs, summing to 15 s.", "Its runs, timed or not, include those on the perfect crystal, and the semilocal search for the defect's structures."]}}